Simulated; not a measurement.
{"formula": "Sr4Ti3VO12", "space_group": "I4/mmm", "property": "effective masses", "method": {"name": "r²SCAN+U without spin–orbit coupling or phonons, as the bare bands' conductivity masses, averaged over each edge's carriers at 300 K", "program": "The DFT code and BoltzTraP2 26.3.1"}, "notes": ["A carrier's mass is the harmonic mean over directions.", "The distance to the next band is the least at one k-point, among the states within 0.1 eV of the edge.", "The masses are averaged over magnetic domains.", "The moments are held in their order, which a real crystal may have lost at 300 K. Another order, even of nearly the same energy, can halve or double a heavy mass.", "Values are capped at 50 mₑ. A heavier mass is only rough, and the interpolation's noise can make it far too light.", "The calculated cell is nearly 8 copies of a smaller one. That folds the bands, so the next band can be the same one, brought from another wavevector.", "These masses can depend strongly on the U, and with the same U two codes differed by a quarter in one of our tests. Real carriers in such a crystal may hop as small polarons, which are left out.", "The remaining notes are on the crystal's structure and ground state.", "r²SCAN+U can choose the wrong magnetic order, or give one to a crystal that really has none.", "A U can give moments to a compound with one d electron that really has none, as it does the metal SrVO₃, and VO₂, whose ions really pair.", "With a U, an order of the d orbitals can distort a crystal far more than it really does."], "caution": "Some of these results are doubtful; see the notes after them.", "values": {"electron_mass_mₑ": 1.0, "electron_masses_by_direction_mₑ": {"in the ab plane": 0.95, "along c": 1.3}, "electron_density_of_states_mass_mₑ": 1.7, "effective_density_of_conduction_states_at_300_K_per_cm3": 5.5e+19, "distance_to_the_next_conduction_band_of_its_spin_eV": 0.0, "hole_mass_mₑ": 6.3, "hole_masses_by_direction_mₑ": {"in the ab plane": "over 50", "along c": 2.2}, "hole_density_of_states_mass_mₑ": 11, "effective_density_of_valence_states_at_300_K_per_cm3": 8.8e+20, "distance_to_the_next_valence_band_of_its_spin_eV": 1.03}, "structure": {"cell": {"a": 7.781, "c": 7.817}, "sites": [["Sr", "8f", 0.25, 0.25, 0.25], ["Ti", "2a", 0, 0, 0], ["Ti", "4c", 0, 0.5, 0], ["V", "2b", 0, 0, 0.5], ["O", "4d", 0, 0.5, 0.25], ["O", "4e", 0, 0, 0.2495], ["O", "8i", 0.251, 0, 0], ["O", "8j", 0.2531, 0.5, 0]], "relaxed_in": "r²SCAN+U (U = 1.4 eV on Ti and 1 eV on V)", "starting_structure": "a calculated one from the Alexandria database"}, "ground_state": {"method": "r²SCAN+U", "program": "dft", "energy_above_hull_meV_per_atom": 5, "magnetic_order": "antiferromagnetic", "kind_of_order_is_decided_in_this_method": false}, "notes_on_the_results": {"notes": ["Holes: 80 mₑ in the ab plane and 2.23 along c, with a harmonic mean of 6.35. Their density-of-states mass, with all bands and valleys, is 10.7 mₑ. At the edge's own wavevector, the next band of its spin lies 1.19 eV lower. Among the states within 0.1 eV of the edge, that vertical distance falls to about 1.03 eV.", "The gap of these bands, 0.84 eV, is well under HSE06's, 2.18, but HSE06 can overstate the gaps of such compounds, so either may be the nearer.", "The remaining notes are on the crystal's structure and ground state.", "The crystal's structure is within 0.1 Å of space group Im-3m.", "The crystal's relaxation began in space group Im-3m with 20 atoms in the primitive cell, and didn't keep that symmetry.", "The magnetic order is undecided, since the lowest states are too close to rank with confidence.", "The gap depends on the order: in r²SCAN+U and on the same k-points, another state, with a net moment of 1.0 μB per formula unit, has a gap that is 0.16 eV narrower."], "on_the_method": {"known_error": "We have no test on magnets or on bands as narrow as its holes', whose masses depend strongly on the functional and the U, and whose real carriers often hop as small polarons."}}, "run_times": {"this_property": ["r²SCAN+U single point with band energies, 6 runs (40 atoms, 96 k-points, spin-polarised): from 56 s (bands at 26 k-points) to 4.7 min (bands at 320 k-points) on 16 vCPUs, summing to 16 min.", "BoltzTraP2, band interpolation and Boltzmann transport (40 atoms, 6 bands, 460 irreducible k-points): 7 s on 4 vCPUs (AMD EPYC).", "Together these used 4.3 vCPU-hours."]}}